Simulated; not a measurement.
{"formula": "TiSn7O16", "space_group": "Immm", "property": "Seebeck coefficient against doping and temperature", "of": {"carriers": "electrons"}, "method": {"name": "Boltzmann equation at a constant relaxation time, on r²SCAN's bands with spin–orbit coupling", "program": "The DFT code and BoltzTraP2 26.3.1"}, "notes": ["BoltzTraP2 interpolated the bands from 84 k-points that symmetry leaves distinct, and misses further points near the edges by about 2 meV.", "Each mass is that of one parabolic band with as many electrons and the same conductivity or Seebeck coefficient.", "The values without an axis are for grains of all orientations side by side.", "While one sign of carrier conducts, the coefficient depends on how the relaxation time changes with energy, and not on its length. The second set of values has scattering in proportion to the density of states, which in doped crystals missed measurements by more, nearly always falling short, and sometimes had the wrong sign.", "Doping only moves the Fermi level in the static crystal's bands, which is crude at 10²¹ per cm³. Phonon drag and polarons are left out, and whether the crystal can be so doped or so heated isn't calculated.", "The remaining notes are on the crystal's structure and ground state.", "The gap in r²SCAN is typically 20 to 30% too narrow, by our tests."], "caution": "Some of these results are doubtful; see the notes after them.", "values": {"net_doping_per_cm3": [1e+18, 1e+19, 1e+20, 1e+21], "seebeck_coefficient_microvolt_per_K": {"300 K": [-327, -146, -45, -23], "600 K": [-424, -234, -100, -41], "900 K": [-508, -315, -157, -64]}, "seebeck_coefficient_with_scattering_by_density_of_states_microvolt_per_K": {"300 K": [-279, -107, -6, 67], "600 K": [-367, -178, -27, 110], "900 K": [-435, -241, -71, 70]}, "seebeck_coefficient_by_axis_microvolt_per_K": {"a": {"300 K": [-328, -147, -46, -28], "600 K": [-425, -235, -101, -48], "900 K": [-510, -317, -159, -68]}, "b": {"300 K": [-326, -146, -40, -10], "600 K": [-421, -230, -89, -26], "900 K": [-499, -306, -145, -55]}, "c": {"300 K": [-328, -147, -49, -25], "600 K": [-426, -237, -106, -44], "900 K": [-513, -320, -164, -66]}}, "conductivity_over_relaxation_time_1e18_per_ohm_m_s": {"300 K": [0.1, 0.98, 8.5, 23], "600 K": [0.092, 0.89, 6.7, 20], "900 K": [0.064, 0.62, 4.6, 16]}, "conductivity_over_relaxation_time_by_axis_1e18_per_ohm_m_s": {"a": {"300 K": [0.096, 0.94, 8.3, 23], "600 K": [0.088, 0.86, 6.5, 19], "900 K": [0.062, 0.6, 4.5, 16]}, "b": {"300 K": [0.092, 0.89, 7.4, 16], "600 K": [0.083, 0.8, 5.8, 14], "900 K": [0.057, 0.54, 3.9, 12]}, "c": {"300 K": [0.11, 1.1, 9.8, 32], "600 K": [0.1, 1.0, 7.8, 26], "900 K": [0.074, 0.72, 5.5, 21]}}, "fermi_level_above_the_conduction_band_bottom_eV": {"300 K": [-0.03, 0.05, 0.25, 0.45], "600 K": [-0.12, 0.01, 0.21, 0.41], "900 K": [-0.26, -0.08, 0.13, 0.37]}, "conductivity_mass_in_electron_masses": {"300 K": [0.28, 0.29, 0.33, 1.2], "600 K": [0.31, 0.32, 0.42, 1.4], "900 K": [0.44, 0.45, 0.61, 1.7]}, "seebeck_mass_in_electron_masses": {"300 K": [0.27, 0.27, 0.33, 0.76], "600 K": [0.29, 0.3, 0.39, 0.69], "900 K": [0.37, 0.38, 0.47, 0.73]}, "highest_power_factor_over_relaxation_time_1e10_W_per_m_K2_s": {"300 K": 2.5, "600 K": 6.7, "900 K": 12}, "doping_at_that_power_factor_per_cm3": {"300 K": 4e+20, "600 K": 2e+20, "900 K": 2e+20}, "seebeck_coefficient_at_that_power_factor_microvolt_per_K": {"300 K": -39, "600 K": -87, "900 K": -137}, "with_a_coefficient_of_at_least_100_microvolt_per_K": {"highest_power_factor_over_relaxation_time_1e10_W_per_m_K2_s": {"300 K": 2.1, "600 K": 6.7}, "doping_at_that_power_factor_per_cm3": {"300 K": 1e+19, "600 K": 1e+20}, "seebeck_coefficient_at_that_power_factor_microvolt_per_K": {"300 K": -131, "600 K": -101}}, "gap_of_these_bands_eV": 2.33}, "structure": {"cell": {"a": 6.7, "b": 6.708, "c": 12.692}, "sites": [["Ti", "2a", 0, 0, 0], ["Sn", "2c", 0.5, 0.5, 0], ["Sn", "4i", 0, 0, 0.2474], ["Sn", "4j", 0.5, 0, 0.1236], ["Sn", "4j", 0.5, 0, 0.3757], ["O", "4e", 0.2988, 0, 0], ["O", "4f", 0.1955, 0.5, 0], ["O", "8l", 0, 0.1904, 0.1189], ["O", "8l", 0, 0.1944, 0.374], ["O", "8m", 0.3058, 0, 0.2499]], "relaxed_in": "r²SCAN", "starting_structure": "an ordered model of a disordered alloy, made by putting other elements into a structure from the Materials Project or the Crystallography Open Database and relaxing it with the learned potential PET-OMat"}, "ground_state": {"method": "r²SCAN", "program": "dft", "energy_above_hull_meV_per_atom": 15, "magnetic_order": "none"}, "notes_on_the_results": {"notes": ["The bands have a gap of 2.33 eV, against a gap of 2.33 eV without spin–orbit coupling.", "Within 0.3 eV of their bottom, the conduction bands have minima at Γ (one valley).", "The highest power factor is sought among the dopings of 10¹⁷ to 10²¹ per cm³ that give the coefficient the carriers' own sign, and leave the Fermi level within 0.5 eV of the gap. At 300 and 600 K its coefficient is under 100 μV/K in size, so the carriers' own conduction of heat would leave a poor thermoelectric."], "on_the_method": {"known_error": "In our only tests with gaps over 1 eV in r²SCAN, on three oxides and TiCoSb, whose gaps reach 2.2 eV, it fell short of all 14 measured coefficients, typically by a third."}}, "run_times": {"this_property": ["r²SCAN+SOC single point with band energies, 3 runs (24 atoms, 32 k-points): from 19 s (bands at 30 k-points) to 33 s (bands at 61 k-points) on 16 vCPUs (AMD EPYC), summing to 74 s.", "BoltzTraP2, band interpolation and Boltzmann transport (24 atoms, 17 bands, 84 irreducible k-points): 6 s on 4 vCPUs (AMD EPYC).", "BoltzTraP2, band interpolation and search for valleys (24 atoms, 17 bands, 84 irreducible k-points): 3 s on 4 vCPUs (AMD EPYC).", "Together these used 20 vCPU-minutes."]}}